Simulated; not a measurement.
{"formula": "Pd8In2Se", "space_group": "Immm", "property": "orbital make-up of the electronic states", "method": {"name": "r²SCAN, with Löwdin's projections of the states", "program": "our DFT code", "known_error": "In our tests on 61 crystals, our DFT code and VASP agreed within 0.05 eV on a centre and 1 point on a share nine times in ten, but another choice of orbitals often changes a share by 10 to 60% of itself, and typically moves a centre by 0.1 eV, or by 0.3 for an early metal's d and 0.7 for a metal's p."}, "notes": ["Our DFT code projects the states on free atoms' orbitals, made orthogonal by Löwdin's method, and our own script averages over energy, so counts and shares are approximate.", "A shell's centre is the mean energy of the middle 80% of its filled states, over all its element's atoms, and its marks are the means around their 10% and 90% points. Its count includes its share of the bonds, so a formally empty shell has one too.", "Energies are from the Fermi level, and states are counted down to −12 eV, or −17 for In 5s, In 5p and Se 4p. A shell may have gaps between its marks, so its centre is a mean and needn't be a level. Weight in a distant band can pull a mark far out, and the centre too.", "Densities of states are of both spins, and are converged to about 5%, except beside narrow peaks and in dips. Those at the Fermi level are averaged over about 0.1 eV, so beside a steep edge they take in its tail.", "The rest of the states lies in shells that aren't named, such as most elements' outer s, or in no orbital, as between the atoms. Most metals' empty p shells aren't projected on, so their neighbours' counts and shares take in part of that weight.", "These states are calculated without spin–orbit coupling, which would split In 5p and Se 4p."], "caution": "The crystal's structure or ground state is in some doubt; see the notes after the results.", "values": {"filled_shells": {"Pd 4d": {"electrons_per_atom": 9.3, "centre_eV": -2.71, "lower_mark_eV": -4.6, "upper_mark_eV": -1.1}, "In 5s": {"electrons_per_atom": 1.1, "centre_eV": -6.24, "lower_mark_eV": -7.9, "upper_mark_eV": -1.6}, "In 5p": {"electrons_per_atom": 2.0, "centre_eV": -3.56, "lower_mark_eV": -5.6, "upper_mark_eV": -0.8}, "Se 4p": {"electrons_per_atom": 4.2, "centre_eV": -5.52, "lower_mark_eV": -6.9, "upper_mark_eV": -1.0}}, "states_at_the_fermi_level_per_eV_per_atom": 0.42, "mean_states_per_eV_per_atom_in_ranges_from_the_fermi_level": {"−1.5 to 0 eV": 0.99, "−0.3 to 0 eV": 0.48, "0 to 0.3 eV": 0.37, "0 to 1.5 eV": 0.33}, "shares_at_the_fermi_level_percent": {"Pd 4d": 60, "In 5p": 13, "Se 4p": 12, "In 5s": 4, "the rest": 11}, "states_at_the_fermi_level_per_eV_per_atom_of_its_element": {"Pd 4d": 0.34, "In 5s": 0.081, "In 5p": 0.29, "Se 4p": 0.56}}, "structure": {"cell": {"a": 4.598, "b": 5.733, "c": 13.728}, "sites": [["Pd", "4g", 0, 0.249, 0], ["Pd", "4i", 0, 0, 0.1859], ["Pd", "8l", 0, 0.2423, 0.3602], ["In", "4j", 0.5, 0, 0.3176], ["Se", "2b", 0, 0.5, 0.5]], "relaxed_in": "r²SCAN", "starting_structure": "a calculated one from the Alexandria database"}, "ground_state": {"method": "r²SCAN", "program": "our DFT code", "energy_above_hull_meV_per_atom": 56, "magnetic_order": "none"}, "notes_on_the_results": {"notes": ["Within 1.5 eV of the Fermi level the density of states, per eV and atom and averaged over about 0.1 eV, is highest (2.46) at the lower end of that range. Within 1.5 eV of the Fermi level it is lowest (0.29) at +0.55 eV.", "The remaining notes are on the crystal's structure and ground state.", "The crystal lies 56 meV per atom above another structure of this formula, one from the Materials Project in space group P4/mmm."]}, "run_times": {"this_property": ["Our DFT code, r²SCAN single point with density of states (11 atoms, 8×8×8 k-mesh, 15×15×15 k-mesh for the density of states): 82 s on 16 vCPUs (Intel Xeon)."]}}